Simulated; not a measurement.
{"film": "amorphous In–Ga–Zn oxide (In:Ga:Zn = 5:1:6)", "defect": "an oxygen vacancy", "method": "Plane-wave PAW DFT in VASP 6.6.1, with the potentials In_d, Ga_d_GW, Zn, O and H, at 450 eV, in a periodic amorphous cell of about 72 metal atoms, made self-consistent at the one k-point (¼, ¼, ¼). Each run begins with a rough one in PBEsol, which in a charged cell gives a BRMIX warning, as it starts from neutral atoms. Every run is a single point at a structure that r²SCAN relaxed in our DFT code, in a cell that a learned potential had quenched. A defect's structure is a minimum from a search about one site. It needn't be the lowest there, nor its charge the stable one. The cell has one defect for about 100 O, and a uniform background cancels any charge. Its O are matched to the perfect film's by the least movement, which also names any vacant site, and a distance from the defect is from the nearest of that site and its H. r²SCAN and LAK are meta-GGAs, and HSE06 is a screened hybrid. A shift is a core electron's binding energy, as XPS sees it, less its element's mean in the perfect cell. An initial-state shift has no hole, and is that of the depth of r²SCAN's 1s level, for the metals too. A shift with the hole comes from the cost in total energy of taking an electron from one atom's O 1s, In 3d, Ga 2p or Zn 2p shell and out of the cell, while the valence electrons relax, without spin, and the atoms and the other core electrons are held. That cost less the 1s level's depth is set against its mean over eight O, or two atoms of that metal, drawn at random from the perfect cell, and the difference is added to the initial-state shift. A defect's cell is aligned with the perfect one on the levels of the half of the atoms that lie furthest from the defect. The atoms described are any hydroxyl's O, the nearest metal to any H on metal and, where electrons are trapped, the nearby metal or pair of metals whose spheres gain most s electrons in r²SCAN. Beside an H, those must also match the metals that hold the electrons in our DFT code. If that leaves no O or no metal, the most changed one is added, which is that within 4 Å whose 1s level the defect moves most, up or down. In, Ga and Zn count as bonded to O within 2.65, 2.35 and 2.5 Å, and to H within 2.45, 2.2 and 2.25, and H to O within 1.3.", "film's_making": "The film is modelled by 7 cubic, periodic and stoichiometric cells of 162 atoms, with no surface and no hydrogen of their own. A learned potential cooled each from a melt, at 10 K/ps from 1,900 to 700 K, at no pressure. 1 more of this film's cells was dropped for beginning to crystallise. r²SCAN relaxed the cells to zero pressure, though a cube keeps a shear stress of about 1 GPa, and aged them: it put a vacancy (neutral, and +2) or a proton at each O, or a hydride beside each metal atom, relaxed, undid that and relaxed again, and kept any form that was over 0.04 eV lower with no O–O or metal–metal bond. A wider search can still find lower ones. A sputtered or ALD film isn't made so, and its structure may differ.", "known_errors": "An initial-state shift can have the wrong sign beside a defect: in our first 450 or so defects, r²SCAN's hole added 0.4 to 1.0 eV at a hydroxyl, and took 0.3 to 1.0 eV from a metal with trapped electrons, 0.2 ± 0.1 from a hydride's metal and 0.1 ± 0.2 from an O beside a vacancy. Beside a charged defect that was alone, with no free carriers, the shifts would be roughly 0.2 eV higher for each positive charge and lower for each negative one, which can be 100% of them, and that isn't added. The few drawn atoms leave the zero of the shifts with a hole unsure by about 0.04 eV, or 8% of a shift of 0.5 eV. In five defects' cells, a cutoff of 600 eV or four k-points moved r²SCAN's shifts by at most 0.01 eV, or 2% of their mean size. Between gases, such shifts were within about 5% of those of PySCF with all electrons, though each metal had only two or three gases. No larger cell was tried, and no second code has repeated a film.", "lab_check": "Against hydroxyls' measured O 1s shifts in eight crystalline hydroxides and oxyhydroxides, r²SCAN's were 14% (0.16 eV) off on average, mostly too small, which passes our bar of 25%. LAK's and HSE06's were 12% off. In amorphous InGaZnO₄, ZnGa₂O₄ and ZnAl₂O₄, seven separations of O 1s from a metal's line, less the same in that metal's own oxide, were 92% (0.23 eV) off in r²SCAN, which misses that bar, though the sources themselves scatter by 0.1 to 0.3 eV. The shifts of metal–metal bonds in GaSe and InSe had the right sign and were 33% too small, but are too few for a test. No shift at a vacancy or a hydride was checked.", "series": "XPS shifts: oxygen vacancies in amorphous In–Ga–Zn oxide (In:Ga:Zn = 5:1:6)", "cell": {"name": "cell 4, site 100", "atoms_with_no_defect": "In30 Ga6 Zn36 O90", "side_Å": 12.75, "film's_density_g/cm³": 6.14}, "charge": "0", "metals_about_the_vacant_site_in_the_perfect_film": "In2GaZn", "atoms_within_4_Å_of_the_defect_or_described_below,_by_their_numbers_in_this_cell,_xyz_in_Å": "the vacant site: 0.00 0.00 0.00; Ga 33: -1.15 0.01 1.16; In 28: 1.53 0.24 0.97; Zn 40: 0.05 -1.14 -1.96; O 136: 1.54 1.97 -0.15; In 4: -0.38 2.56 -0.61; O 90: -2.43 -1.09 0.34; O 153: -1.58 1.89 1.14; O 149: 2.23 -1.76 0.81; O 86: -1.71 1.74 -1.90; O 128: -1.79 -1.16 -2.56; O 111: -1.56 -0.28 2.95; O 160: 0.44 0.45 -3.30; O 129: 1.89 -1.64 -2.28; O 131: -0.36 -3.18 -1.27; O 88: 1.35 -0.27 3.19; In 13: -1.61 -3.12 0.40; Zn 51: -3.17 -0.10 -1.58; Zn 63: 1.38 -2.16 2.56; O 94: -0.53 -2.93 2.18; Zn 46: 2.36 0.04 -3.17; O 76: 3.56 0.57 1.68", "about_this_form": ["In r²SCAN this form's highest filled level lies 0.3 to 0.7 eV under the conduction edge. "], "atoms": [{"line": "O 1s of atom 76", "is": "the most changed O within 4 Å", "neighbours_(and_how_many_O_each_metal_has)": "Zn at 1.94 Å (5 O), In at 2.04 Å (6 O), In at 2.18 Å (4 O)", "from_the_defect_Å": 3.98, "in_the_perfect_film": "Zn at 1.97 Å (5 O), In at 2.04 Å (6 O), In at 2.15 Å (5 O), Zn at 2.41 Å (5 O)", "moved_from_there_Å": 0.3, "initial-state_shift_in_r²SCAN_eV": -0.29, "of_which_the_change_from_the_perfect_film_eV": -0.32, "shift_with_the_hole_eV": {"r²SCAN": -0.35, "LAK": -0.36, "HSE06": -0.35}}, {"line": "Ga 2p of atom 33", "is": "a metal with a share of the trapped electrons", "neighbours": "O at 1.85, 1.87 and 1.93 Å; nearest metal In at 2.70 Å", "from_the_defect_Å": 1.64, "in_the_perfect_film": "O at 1.82, 1.82, 1.84 and 1.88 Å; nearest metal Zn at 3.15 Å", "moved_from_there_Å": 0.29, "s_electrons_gained_in_r²SCAN": 0.09, "initial-state_shift_in_r²SCAN_eV": 0.09, "of_which_the_change_from_the_perfect_film_eV": 0.05, "shift_with_the_hole_eV": {"r²SCAN": -0.49, "LAK": -0.55, "HSE06": -0.52}}, {"line": "In 3d of atom 28", "is": "a metal with a share of the trapped electrons", "neighbours": "O at 2.07, 2.13, 2.18 and 2.28 Å; nearest metal Ga at 2.70 Å", "from_the_defect_Å": 1.83, "in_the_perfect_film": "O at 2.03, 2.10, 2.13, 2.15 and 2.21 Å; nearest metal Zn at 2.94 Å", "moved_from_there_Å": 0.36, "s_electrons_gained_in_r²SCAN": 0.07, "initial-state_shift_in_r²SCAN_eV": 0.1, "of_which_the_change_from_the_perfect_film_eV": -0.03, "shift_with_the_hole_eV": {"r²SCAN": -0.32, "LAK": -0.38, "HSE06": -0.34}}], "other_atoms_within_4_Å": {"columns": "the atom (and its neighbours), its distance from the defect in Å, its initial-state shift in r²SCAN, and the change in that from the perfect film, in eV", "rows": ["Zn 40 (4 O, was 5 O) 2.27 0.53 0.80", "O 136 (In3) 2.50 -0.18 -0.13", "In 4 (5 O, was 6 O) 2.66 -0.10 0.02", "O 90 (In2GaZn) 2.69 0.19 0.04", "O 153 (In3Ga) 2.72 0.27 -0.03", "O 149 (In2Zn2) 2.95 -0.32 -0.17", "O 86 (In2Zn2, was In2Zn) 3.09 -0.43 0.23", "O 128 (InZn3) 3.33 -0.16 0.20", "O 111 (Ga2Zn) 3.35 -0.21 -0.21", "O 160 (InZn3) 3.36 -0.44 0.19", "O 129 (InZn3) 3.38 0.13 0.14", "O 131 (InZn3) 3.45 0.01 0.19", "O 88 (In2GaZn) 3.48 0.24 -0.31", "In 13 (5 O) 3.54 0.02 0.11", "Zn 51 (6 O, was 5 O) 3.54 -0.24 -0.05", "Zn 63 (4 O) 3.62 0.16 -0.11", "O 94 (In3Zn) 3.69 0.04 0.00", "Zn 46 (4 O) 3.95 -0.13 0.07"]}, "initial-state_shifts_in_r²SCAN_of_the_cell's_89_O": {"mean_change_from_the_perfect_film_of_the_13_within_4_Å_eV": -0.01, "greatest_eV": {"here": 1.03, "at_the_same_sites_in_the_perfect_film": 1.01}, "number_over_+0.8_eV": {"here": 1, "at_the_same_sites_in_the_perfect_film": 1}}, "mean_seconds_for_one_hole_on_16_vCPUs,_with_the_last_two_starting_from_r²SCAN's_orbitals": {"the start in PBEsol": 178, "r²SCAN": 287, "LAK": 331, "HSE06": 1988}, "run_times": ["r²SCAN ground state, with core levels and field gradients, in VASP, 2 runs (161 to 162 atoms): 558 to 743 s each on 16 vCPUs (AMD EPYC).", "single points with a core hole in r²SCAN, then LAK, then HSE06, in VASP, 3 runs (161 atoms): 2,261 to 3,240 s each on 16 vCPUs (AMD EPYC, Intel Xeon).", "LAK ground state, with core levels and field gradients, in VASP (161 atoms): 606 s on 16 vCPUs (AMD EPYC).", "HSE06 ground state, with core levels and field gradients, in VASP (161 atoms): 3,363 s on 16 vCPUs (AMD EPYC)."]}